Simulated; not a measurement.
{"formula": "Y11Rh4Zn9", "space_group": "Cmmm", "property": "plasma frequency and Fermi velocity", "method": {"name": "r²SCAN", "program": "The DFT code and BoltzTraP2 26.3.1", "known_error": "In our tests on 28 metals, its plasma frequencies missed the measured ones by 13% in the median and were mostly too high, most of all in the magnets Fe and FeSn, at 1.7 and 2.6 times the measured."}, "notes": ["BoltzTraP2 interpolated the bands from 1281 irreducible k-points. The sums over the Fermi surface are at 300 K, without spin–orbit coupling. The plasma frequency is Drude's, unscreened. All electrons are taken to have one mean free path λ, which isn't calculated. Correlations that make electrons heavier are left out."], "structure": {"cell": {"a": 13.753, "b": 20.434, "c": 3.666}, "sites": [["Y", "2a", 0, 0, 0], ["Y", "4g", 0.2808, 0, 0], ["Y", "4i", 0, 0.1713, 0], ["Y", "4i", 0, 0.3651, 0], ["Y", "8p", 0.2469, 0.1685, 0], ["Rh", "8q", 0.1426, 0.4089, 0.5], ["Zn", "2c", 0.5, 0, 0.5], ["Zn", "8q", 0.1058, 0.2651, 0.5], ["Zn", "8q", 0.1346, 0.0762, 0.5]], "relaxed_in": "r²SCAN", "starting_structure": "a calculated one from the Alexandria database"}, "values": {"plasma_frequency_eV": 2.71, "rms_fermi_velocity_1e5_m_per_s": 3.25, "resistivity_times_mean_free_path_1e-16_ohm_m2": 24.0, "lowest_plasma_frequency_eV": 1.78, "highest_plasma_frequency_eV": 3.82, "resistivity_times_mean_free_path_along_best_axis_1e-16_ohm_m2": 13.5, "resistivity_times_mean_free_path_along_worst_axis_1e-16_ohm_m2": 47.8}, "ground_state": {"method": "r²SCAN", "program": "dft", "energy_above_hull_meV_per_atom": 27, "magnetic_order": "none"}, "notes_on_the_results": {"notes": ["The plasma frequency is 3.82 eV along c, 2.08 along a and 1.78 along b, with a root mean square of 2.71. On their own k-mesh, these sums have 0.57 states per eV and atom at the Fermi level.", "The resistivity times λ is 13.5 × 10⁻¹⁶ Ω m² along c, 33.7 along a and 47.8 along b, with a harmonic mean of 24.0."]}, "run_times": {"this_property": ["r²SCAN single point with band energies, 10 runs (24 atoms, 108 k-points): from 25 s (bands at 36 k-points) to 2.8 min (bands at 320 k-points) on 16 vCPUs, summing to 13 min.", "BoltzTraP2, band interpolation and Boltzmann transport, 5 runs (24 atoms, 16 bands): from 3 s (36 irreducible k-points) to 9 s (1,281 irreducible k-points) on 4 vCPUs (Intel Xeon), summing to 22 s.", "Together these used 3.4 vCPU-hours."]}}